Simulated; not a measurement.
{"formula": "Sc5Ni4Ge6", "space_group": "Immm", "property": "relaxed structure and formation energy", "method": {"name": "r²SCAN", "program": "dft", "known_error": "On alloys and other crystals with few anions or none in our tests, it missed measured formation enthalpies by 0.05 eV per atom and volumes by 1.5% on average. Its competing phases and elements may have used any of our builds. Put on one zero, their energies agreed within 0.13 meV per atom in nine of ten, but about one magnetic run in fifty ended in another state."}, "notes": ["A learned potential took the relaxation's first steps, and DFT finished it. No distortion of lower symmetry was looked for, except any that an order of spins or orbitals brings, so the crystal may be unstable against one.", "The hull is built from a list of measured and predicted phases of these elements, in the same method. Most of those were relaxed by a learned potential and then loosely by DFT, which in a few left the potential's cell as it was.", "In our tests the cohesive energies of 22 transition metals missed by 0.4 eV per atom on average, and a compound carries its elements' errors in proportion.", "The states at the Fermi level are averaged over about 0.1 eV.", "A label such as Sc1 counts that element's sites, in the structure's order.", "The formation energy is relative to hcp Sc (ferromagnetic in r²SCAN, unlike the real metal; the moments lower that metal by about 40 meV per Sc atom), ferromagnetic fcc Ni and diamond Ge.", "Our list of phases has no other structure of this formula, so none was compared."], "values": {"formation_energy_eV_per_atom": -0.792, "energy_above_hull_meV_per_atom": 8, "cohesive_energy_eV_per_atom": 4.93, "band_gap_eV": 0.0, "states_at_fermi_level_per_eV_per_atom": 0.29, "unenhanced_sommerfeld_coefficient_mJ_per_K2_per_mol_of_atoms": 0.69, "density_g_per_cm3": 6.14, "volume_Å3_per_atom": 16.13, "magnetic_order": "none", "dimensions_of_bonding": 3, "is_polar": false, "nearest_neighbours_Å": {"Ni–Ge": 2.35, "Sc–Ge": 2.66}, "neighbours": {"Sc1": "8 Ge at 3.07 Å, 4 Ni at 3.39 Å and 6 Sc (2 at 3.57 and 4 at 3.64 Å)", "Sc2": "6 Ge (2 at 2.67 and 4 at 2.82 Å), 4 Ni at 3.07 Å and 5 Sc (1 at 3.17, 2 at 3.42 and 2 at 3.64 Å)", "Sc3": "6 Ge (2 at 2.66 and 4 at 2.83 Å), 6 Ni (2 at 2.81 and 4 at 3.01 Å) and 3 Sc (2 at 3.42 and 1 at 3.57 Å) [2 more Ge at 3.54 Å]", "Ni": "4 Ge (2 at 2.35, 1 at 2.39 and 1 at 2.49 Å), 6 Sc at 2.81 to 3.39 Å and 2 Ni at 2.85 Å", "Ge1": "2 Ni at 2.39 Å, 1 Ge at 2.48 Å and 6 Sc (2 at 2.66 and 4 at 2.82 Å)", "Ge2": "3 Ni (2 at 2.35 and 1 at 2.49 Å), 1 Ge at 2.52 Å and 5 Sc (1 at 2.67, 2 at 2.83 and 2 at 3.07 Å)"}, "lowest_mixture_of_other_formulas": [{"formula": "Sc3Ni2Ge4", "space_group": "C2/m", "share_of_atoms": 0.6, "formation_energy_eV_per_atom": -0.767, "structure_is_from": "Alexandria"}, {"formula": "ScNiGe", "space_group": "Pnma", "share_of_atoms": 0.4, "formation_energy_eV_per_atom": -0.849, "structure_is_from": "the Materials Project"}], "energy_above_that_mixture_meV_per_atom": 8}, "structure": {"cell": {"a": 3.95, "b": 9.284, "c": 13.197}, "sites": [["Sc", "2a", 0, 0, 0], ["Sc", "4h", 0, 0.1707, 0.5], ["Sc", "4i", 0, 0, 0.2705], ["Ni", "8l", 0, 0.2689, 0.1733], ["Ge", "4j", 0.5, 0, 0.406], ["Ge", "8l", 0, 0.3642, 0.3499]], "relaxed_in": "r²SCAN", "before_relaxation": {"source": "a calculated one, made by putting other elements into a structure from the Materials Project or the Crystallography Open Database and relaxing it with the learned potential PET-OMat", "space_group": "Immm", "cell": {"a": 3.959, "b": 9.398, "c": 13.244}, "sites": [["Sc", "2a", 0, 0, 0], ["Sc", "4h", 0, 0.1694, 0.5], ["Sc", "4i", 0, 0, 0.2691], ["Ni", "8l", 0, 0.2709, 0.1762], ["Ge", "4j", 0.5, 0, 0.4057], ["Ge", "8l", 0, 0.3643, 0.3523]]}}, "notes_on_the_results": {"notes": ["No lower state came from starting with parallel spins."]}, "run_times": {"relaxation_and_ground_state": ["The learned potential PET-OMat, first guess at the structure, which DFT may not use (15 atoms): 8 s on 4 vCPUs (Intel Xeon).", "r²SCAN single point, 5 runs (15 atoms): from 7 s (135 k-points, light settings) to 54 s (135 k-points, spin-polarised, light settings) on 4 vCPUs, summing to 2.5 min.", "r²SCAN relaxation (15 atoms, 160 k-points, 5 steps): 3 s on one H100 GPU.", "r²SCAN single point with band energies (15 atoms, 216 k-points, bands at 166 k-points): 43 s on 16 vCPUs (Intel Xeon).", "Together these used 22 vCPU-minutes and 3 s of an H100."]}}